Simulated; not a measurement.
{"formula": "Ti3Ru5P4", "space_group": "Pm", "property": "optical response and colour of a metal", "method": {"name": "r²SCAN", "program": "dft", "known_error": "In our tests on 21 metals, its reflectance near 633 nm missed the measured one by 4 percentage points in the median, but by 19 to 28 in copper, TiN and AuAl₂, and in an earlier test by 38 in VN."}, "notes": ["The spectrum is that of independent particles, without local fields or spin–orbit coupling. The free electrons' damping isn't calculated, but taken as 0.1 eV. The transitions between bands are smeared by 0.1 eV, and their lifetimes, which would smooth peaks and dips, are left out.", "A reflectance is a flat surface's at normal incidence, and the colour is that of its mirror reflection in daylight. They and ε are means over polarisations. The film is free-standing and has that mean ε, and the sunlight is AM1.5G. The sphere is far smaller than the wavelength, and a value for a range is a mean over photon energy.", "The lowest plasmon is taken as the first energy at which ε₁ rises through zero with an ε₂ under 2, or under 5 if that zero is sharp. The strongest peak of energy loss can lie far higher. Over 8 eV ε₁ often grazes zero, so the plasmon can be many eV wide, and another zero could have counted. Its energy hasn't been tested against measurement."], "values": {"unscreened_plasma_energy_of_free_electrons_eV": 1.63, "least_unscreened_plasma_energy_over_polarisations_eV": 0.89, "polarisation_of_plasmon_and_onset": "in the direction in which the crystal conducts best", "lowest_plasmon_eV": 23.07, "interband_onset_eV": null, "reflectance_percent": {"450 nm": 54, "550 nm": 56, "633 nm": 56, "650 nm": 56}, "permittivity_at_633_nm": {"ε1": 9.0, "ε2": 30}, "interband_ε2": {"0.5 eV": 34, "0.75 eV": 34, "1 eV": 33, "1.25 eV": 31, "1.5 eV": 35, "2 eV": 29, "3 eV": 19, "5 eV": 11}, "colour_CIELAB": {"L*": 80, "a*": -1, "b*": 2, "C*": 2}, "sunlight_absorbed_by_an_opaque_piece_percent": 44, "daylight_through_a_10_nm_film_percent": 15, "width_of_hyperbolic_range_eV": 0.0, "absorption_of_a_small_sphere_in_water_um2_per_um3": {"400 to 700 nm": 10, "700 to 1350 nm": 2.9}, "mean_interband_ε2_from_800_to_2500_nm": 34}, "structure": {"cell": {"a": 6.175, "b": 3.756, "c": 6.977, "beta": 90.4}, "sites": [["Ti", "1a", 0, 0, 0], ["Ti", "1a", 0.499, 0, 0.1557], ["Ti", "1b", 0.0466, 0.5, 0.6452], ["Ru", "1a", 0.3762, 0, 0.7606], ["Ru", "1a", 0.8763, 0, 0.3876], ["Ru", "1b", 0.1743, 0.5, 0.2628], ["Ru", "1b", 0.5582, 0.5, 0.4905], ["Ru", "1b", 0.6746, 0.5, 0.885], ["P", "1a", 0.2555, 0, 0.4501], ["P", "1a", 0.7503, 0, 0.6962], ["P", "1b", 0.2914, 0.5, 0.9458], ["P", "1b", 0.7907, 0.5, 0.207]], "relaxed_in": "r²SCAN", "starting_structure": "a guess, made by putting other elements into another crystal's structure, and relaxing or resizing it with learned potentials"}, "ground_state": {"method": "r²SCAN", "program": "dft", "energy_above_hull_meV_per_atom": 0, "magnetic_order": "none"}, "notes_on_the_results": {"notes": ["The free electrons' plasma energy is 1.63 eV (2.3 along b, 1.3 at 12° from c and 0.9 at 12° from a). The plasmon is given for light polarised in the direction in which the crystal conducts best. That polarisation's ε₁ first rises through zero at 0.33 eV, but with an ε₂ of 38 that is too damped to count as a plasmon. The lowest zero that is sharp, or has little loss, is the plasmon at 23.07 eV.", "Up to 8 eV, the mean ε₂ of the transitions between bands has a local peak of 38 at 0.6 eV. For light polarised in the direction in which the crystal conducts best, the ε₂ of the transitions between bands is already over 1 at 0.3 eV, the lowest energy that is looked at, so no onset is given. A clear window, in which it stays under 1 just above the plasmon, is looked for only where the plasmon lies under 5 eV.", "At 633 nm, depending on the polarisation, the reflectance runs from 52 to 59%, a contrast of 7 points.", "The absorption of a small sphere of it in water has no strong, clear peak between 0.5 and 5 eV, but rises to 50 μm² per μm³ by 5 eV. The sphere's plasmon needs ε₁ near −3.5 and a small ε₂.", "From 2.48 eV to 4.86 eV, ε₁ is negative for one polarisation and positive for another, and that is the widest of several such stretches. But to count as hyperbolic it has to be larger in size than ε₂ in both, and no such range is 0.05 eV wide. Within that stretch it comes nearest at 3.48 eV, where ε is −4.7 + 15i nearly perpendicular to the ab plane and 3.0 + 13i along b."]}, "run_times": {"this_property": ["r²SCAN single point with independent-particle optics (12 atoms, 360 k-points, 160 bands, k·p interpolation between the k-points): 63 s on 16 vCPUs (AMD EPYC)."]}}